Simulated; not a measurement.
{"material": "amorphous SiO₂/largely crystalline HfO₂ with an oxide layer of U", "family": "dipole layers between amorphous silica and largely crystalline hafnia", "design": {"dopant": "U", "codopant": null, "share": 50}, "added_cations_1e14_per_cm2": {"U": 7.26}, "method": "Learned potentials made this structure. NEP89 quenched the two films, and PET-MAD relaxed them, and then, with every mass set to 25 u, melted the middle of the stack at 5000 K, held it at 3200 K for 4.5 ps, cooled it to 1400 K in 9 ps and then to 100 K, and relaxed it. r²SCAN at 500 eV (PAW, Γ point, dipole correction) then relaxed it for up to 12 steps, towards 0.12 eV/Å. Atoms tagged 0 stayed where the potentials put them, and those tagged 2 moved as one body. The undoped stacks' and crystalline oxides' values were calculated beforehand in the DFT code, with the same PAW files. A threshold shift is the vacuum step of a blank, which is the same stack with a layer of HfO₂, less this stack's.", "check_against_measurements": "This method missed its check: for six elements, differences between mean shifts were 0.32 V off, where 0.25 was allowed and predicting no change gives 0.44. That supports a large change's direction, and not its size. The other quantities are unchecked. No measured shift was compared for U.", "limits": "There is no silicon channel, gate metal or fixed charge, and the layer was put at the interface by hand. The potentials have no explicit long-range electrostatics. PET-MAD's energies favour large dipoles more than r²SCAN's do, so it probably exaggerates differences between layers. The slab's free faces can set its gap. The melt's height is fixed by an assumed volume for each oxide, which the added thickness mostly repeats.", "note": "This is one small glass. Its step scatters from glass to glass by 0.6 to 1.2 V, depending on the layer, so only the mean of many is a prediction. A state's shares are as the DFT code divides it among the atoms, and another division would give other shares.", "zero_of_the_shifts": "The blank only adds HfO₂ to HfO₂, which should shift nothing, yet its vacuum step lies 0.26 ± 0.05 V from that of the stack with no layer, for an unknown cause. So the zero of these shifts is unsure by about that much, and those from the blank were mostly more negative than the measured ones.", "threshold_shift_of_all_cells_V": {"mean": -0.264, "standard_error": 0.067, "cells": 119, "mean_from_the_stack_with_no_layer": -0.005}, "r2SCAN": {"vacuum_step_hafnia_less_silica_eV": -1.704, "slab_gap_eV": 1.63, "highest_filled_state_shares": {"O": 0.91, "Si": 0.0, "Hf": 0.04, "U": 0.05}, "lowest_empty_state_shares": {"O": 0.09, "Si": 0.0, "Hf": 0.0, "U": 0.91}, "threshold_shift_V": 0.93, "largest_force_left_eV_per_angstrom": 0.103, "dopants": {"U": {"effective_coordination_number": 4.11, "oxygen_bond_angstrom": 1.987, "share_of_its_oxygens_on_Si": 0.21, "share_of_its_oxygens_on_Hf": 0.39}}, "Si_O_Si_bridges": 44, "oxygens_on_one_Si": 8, "O_O_bonds": 0}, "structure_from_the_learned_potentials": {"cell_angstrom": [10.5, 10.5, 31.0], "elements": "O O O O O O Si O O O O Si O Si O O O O O O Si Si O O O Si O O Si Si O O Si O O O Si Si O O O Si O Si O Si O O O O O Si Si Si O O Si Si O Si O Si O Si O O O Si O O O Si O O O Hf O O O Hf Hf Hf O O O Hf Hf O O O O O O O O O O O Hf O O Hf O Hf O Hf O O Hf Hf O O Hf O O Hf Hf Hf O O O O O Hf Hf Hf O O O O O O Hf O O O Hf Hf O O Hf Hf O O U O U O O O O O O U O O O O U O O O O O U O U O O O O O U O O U", "tags": "10001101011011010100010001101011110100110100101110011000110110110010001012112222121121221212222111111221211221212112211222212111121221121112221211111111111111111111111111111111", "positions_angstrom": [[0.011, 5.197, 12.596], [0.661, 9.747, 8.359], [6.392, 0.08, 6.094], [7.056, 6.276, 7.984], [9.109, 1.025, 11.949], [6.568, 4.393, 9.789], [3.548, 4.322, 8.606], [0.759, 0.214, 13.253], [1.014, 5.761, 5.736], [2.282, 8.668, 10.35], [3.342, 10.12, 15.314], [2.032, 4.522, 6.035], [3.823, 6.924, 11.757], [6.396, 9.309, 10.159], [0.21, 8.219, 6.241], [8.58, 2.047, 9.625], [8.786, 9.761, 7.084], [3.631, 5.427, 9.741], [6.623, 9.384, 8.509], [3.448, 2.837, 9.254], [7.683, 5.137, 8.915], [10.467, 1.141, 16.883], [4.848, 4.446, 7.637], [6.923, 8.059, 6.159], [3.56, 4.6, 5.384], [10.355, 5.924, 9.662], [4.959, 4.451, 11.853], [0.083, 6.417, 8.148], [1.671, 9.982, 9.624], [8.781, 2.547, 8.109], [7.115, 8.04, 10.918], [2.428, 4.589, 11.917], [3.556, 8.481, 11.353], [5.346, 4.608, 15.735], [0.452, 0.403, 5.981], [0.661, 2.639, 12.045], [10.4, 6.648, 6.538], [6.131, 1.59, 6.662], [0.52, 4.491, 10.094], [9.001, 7.41, 12.613], [1.228, 3.154, 5.586], [0.893, 4.178, 11.676], [7.602, 1.926, 7.221], [0.953, 1.858, 6.547], [0.338, 7.002, 10.76], [5.069, 4.354, 6.03], [8.758, 5.82, 9.893], [4.846, 9.122, 10.601], [7.093, 2.763, 11.712], [2.431, 1.623, 7.157], [10.278, 2.245, 7.601], [0.233, 1.067, 11.998], [7.896, 1.515, 11.008], [3.51, 1.493, 8.349], [5.62, 2.829, 5.71], [5.017, 1.381, 7.815], [7.458, 7.119, 12.239], [6.498, 4.247, 11.412], [8.871, 6.285, 6.051], [3.712, 5.361, 11.362], [0.854, 0.427, 10.638], [7.275, 6.494, 6.393], [7.282, 5.499, 12.053], [10.461, 6.813, 12.343], [2.263, 4.556, 7.647], [8.531, 4.134, 7.977], [6.926, 0.248, 10.713], [10.399, 9.663, 6.914], [6.222, 5.468, 5.638], [3.064, 0.186, 9.158], [0.994, 7.658, 13.239], [7.186, 9.444, 6.973], [2.896, 7.785, 16.779], [4.035, 10.429, 25.604], [7.499, 4.169, 21.033], [9.141, 8.043, 21.452], [9.272, 2.783, 23.603], [7.532, 7.989, 25.559], [7.537, 10.432, 25.607], [5.783, 4.03, 25.187], [4.069, 0.254, 20.385], [7.534, 1.372, 24.082], [5.555, 1.913, 16.97], [5.156, 3.802, 19.529], [4.033, 2.736, 25.554], [0.51, 0.656, 20.105], [4.038, 6.617, 24.081], [9.285, 0.253, 23.793], [1.64, 2.369, 19.747], [4.032, 5.18, 25.612], [0.541, 8.773, 15.741], [2.278, 2.776, 23.602], [0.538, 5.176, 25.617], [9.28, 8.03, 23.601], [5.787, 0.254, 23.79], [0.729, 7.942, 18.743], [0.488, 4.209, 22.023], [7.558, 6.874, 22.046], [2.131, 3.264, 21.589], [3.2, 7.44, 19.634], [2.172, 4.857, 19.985], [5.787, 9.282, 25.179], [5.78, 2.78, 23.599], [4.148, 5.517, 20.169], [7.533, 5.181, 25.616], [9.296, 3.261, 21.495], [5.852, 1.268, 20.163], [0.528, 2.734, 25.557], [9.282, 4.031, 25.191], [5.852, 7.944, 21.428], [5.786, 5.501, 23.797], [3.997, 6.782, 21.93], [7.534, 6.62, 24.087], [4.128, 5.555, 17.938], [7.642, 3.598, 18.255], [2.288, 9.279, 25.18], [0.538, 6.614, 24.084], [7.771, 0.486, 20.372], [6.754, 5.846, 17.565], [2.294, 8.026, 23.595], [7.527, 2.738, 25.56], [4.042, 7.987, 25.552], [9.286, 5.504, 23.804], [2.425, 8.134, 21.441], [4.034, 1.368, 24.079], [8.007, 5.418, 19.167], [9.389, 6.058, 17.646], [5.276, 9.095, 19.464], [0.563, 7.363, 21.808], [0.543, 7.985, 25.551], [1.437, 5.509, 17.09], [2.286, 5.498, 23.794], [9.285, 9.283, 25.184], [3.878, 1.642, 21.821], [0.613, 1.601, 21.968], [0.536, 10.426, 25.61], [5.79, 2.977, 21.37], [5.874, 3.815, 17.627], [4.067, 4.168, 21.724], [2.283, 0.25, 23.791], [0.534, 1.366, 24.084], [2.284, 4.03, 25.187], [9.603, 9.848, 20.702], [5.787, 8.029, 23.595], [3.366, 5.348, 16.151], [2.778, 3.349, 17.402], [1.817, 9.214, 14.341], [9.823, 4.497, 19.734], [2.737, 5.538, 14.498], [8.265, 5.565, 15.02], [1.325, 1.018, 16.034], [8.219, 8.387, 16.575], [3.418, 0.31, 18.294], [6.796, 6.449, 15.488], [9.283, 1.837, 20.052], [7.64, 0.077, 18.32], [5.404, 9.554, 16.881], [8.657, 7.386, 19.625], [3.4, 1.407, 16.506], [7.294, 9.344, 21.411], [4.228, 9.308, 21.731], [2.084, 9.945, 20.564], [3.188, 9.225, 12.767], [0.044, 0.098, 18.143], [0.984, 4.092, 18.472], [6.598, 7.44, 13.577], [4.205, 8.38, 17.963], [10.458, 2.701, 17.431], [5.936, 6.461, 20.036], [6.701, 0.345, 14.753], [5.116, 7.183, 15.881], [3.533, 2.448, 15.032], [7.151, 0.25, 16.47], [9.109, 0.919, 16.053], [7.562, 1.748, 21.985], [9.79, 8.043, 17.675]]}, "structure_after_r2SCAN": {"cell_angstrom": [10.5, 10.5, 31.0], "elements": "O O O O O O Si O O O O Si O Si O O O O O O Si Si O O O Si O O Si Si O O Si O O O Si Si O O O Si O Si O Si O O O O O Si Si Si O O Si Si O Si O Si O Si O O O Si O O O Si O O O Hf O O O Hf Hf Hf O O O Hf Hf O O O O O O O O O O O Hf O O Hf O Hf O Hf O O Hf Hf O O Hf O O Hf Hf Hf O O O O O Hf Hf Hf O O O O O O Hf O O O Hf Hf O O Hf Hf O O U O U O O O O O O U O O O O U O O O O O U O U O O O O O U O O U", "tags": "10001101011011010100010001101011110100110100101110011000110110110010001012112222121121221212222111111221211221212112211222212111121221121112221211111111111111111111111111111111", "positions_angstrom": [[0.062, 5.377, 12.638], [0.661, 9.747, 8.359], [6.392, 0.08, 6.094], [7.056, 6.276, 7.984], [9.14, 1.093, 11.963], [6.561, 4.411, 9.796], [3.548, 4.322, 8.606], [0.856, 0.394, 13.221], [1.014, 5.761, 5.736], [2.266, 8.721, 10.389], [3.109, 10.733, 15.052], [2.032, 4.522, 6.035], [3.884, 6.984, 11.696], [6.417, 9.345, 10.135], [0.21, 8.219, 6.241], [8.592, 2.069, 9.634], [8.786, 9.761, 7.084], [3.609, 5.42, 9.753], [6.623, 9.384, 8.509], [3.448, 2.837, 9.254], [7.683, 5.137, 8.915], [10.542, 2.058, 16.687], [4.848, 4.446, 7.637], [6.923, 8.059, 6.159], [3.56, 4.6, 5.384], [10.343, 6.001, 9.673], [4.963, 4.477, 11.856], [0.083, 6.417, 8.148], [1.659, 10.022, 9.622], [8.781, 2.547, 8.109], [7.126, 8.042, 10.826], [2.458, 4.707, 12.032], [3.595, 8.535, 11.312], [5.429, 5.423, 15.63], [0.452, 0.403, 5.981], [0.644, 2.781, 12.049], [10.4, 6.648, 6.538], [6.131, 1.59, 6.662], [0.593, 4.632, 10.147], [8.939, 7.501, 12.621], [1.228, 3.154, 5.586], [0.925, 4.324, 11.726], [7.602, 1.926, 7.221], [0.953, 1.858, 6.547], [0.252, 7.148, 10.74], [5.069, 4.354, 6.03], [8.758, 5.81, 9.905], [4.864, 9.185, 10.557], [7.108, 2.798, 11.724], [2.431, 1.623, 7.157], [10.278, 2.245, 7.601], [0.26, 1.202, 11.959], [7.912, 1.55, 11.017], [3.51, 1.493, 8.349], [5.62, 2.829, 5.71], [5.017, 1.381, 7.815], [7.424, 7.17, 12.172], [6.502, 4.278, 11.416], [8.871, 6.285, 6.051], [3.736, 5.41, 11.366], [0.863, 0.529, 10.607], [7.275, 6.494, 6.393], [7.266, 5.551, 12.056], [10.421, 6.978, 12.328], [2.263, 4.556, 7.647], [8.531, 4.134, 7.977], [6.969, 0.262, 10.728], [10.399, 9.663, 6.914], [6.222, 5.468, 5.638], [3.064, 0.186, 9.158], [0.892, 7.936, 13.204], [7.186, 9.444, 6.973], [2.978, 8.583, 16.601], [4.103, 11.422, 25.427], [7.622, 5.119, 20.85], [9.197, 8.973, 21.273], [9.339, 3.775, 23.425], [7.599, 8.982, 25.381], [7.605, 11.425, 25.43], [5.85, 5.023, 25.009], [4.114, 1.201, 20.198], [7.602, 2.364, 23.904], [5.674, 2.684, 16.758], [5.236, 4.727, 19.403], [4.1, 3.729, 25.376], [0.56, 1.559, 19.906], [4.105, 7.609, 23.903], [9.352, 1.245, 23.616], [1.79, 3.249, 19.533], [4.1, 6.172, 25.435], [0.524, 9.344, 15.683], [2.345, 3.769, 23.424], [0.605, 6.169, 25.439], [9.347, 9.023, 23.424], [5.854, 1.246, 23.612], [0.774, 8.825, 18.548], [0.581, 5.16, 21.82], [7.604, 7.843, 21.87], [2.228, 4.213, 21.413], [3.269, 8.41, 19.44], [2.275, 5.736, 19.791], [5.855, 10.274, 25.002], [5.848, 3.772, 23.421], [4.232, 6.459, 20.025], [7.6, 6.174, 25.439], [9.415, 4.176, 21.316], [5.907, 2.209, 19.969], [0.595, 3.727, 25.38], [9.349, 5.024, 25.014], [5.916, 8.916, 21.253], [5.854, 6.493, 23.619], [4.048, 7.754, 21.748], [7.602, 7.612, 23.909], [4.169, 6.471, 17.831], [7.716, 4.341, 18.155], [2.356, 10.271, 25.002], [0.606, 7.606, 23.907], [7.82, 1.426, 20.159], [6.794, 6.556, 17.516], [2.361, 9.018, 23.417], [7.595, 3.731, 25.382], [4.109, 8.98, 25.375], [9.353, 6.497, 23.627], [2.477, 9.09, 21.275], [4.102, 2.36, 23.902], [8.143, 6.228, 18.997], [9.369, 7.034, 17.374], [5.357, 10.07, 19.266], [0.628, 8.318, 21.646], [0.61, 8.977, 25.374], [1.498, 6.306, 16.893], [2.354, 6.491, 23.617], [9.353, 10.276, 25.007], [3.956, 2.61, 21.63], [0.669, 2.574, 21.761], [0.603, 11.418, 25.432], [5.871, 3.907, 21.213], [5.959, 4.558, 17.521], [4.157, 5.132, 21.587], [2.35, 1.243, 23.613], [0.601, 2.359, 23.906], [2.351, 5.023, 25.009], [9.666, 10.723, 20.408], [5.855, 9.022, 23.417], [3.507, 6.29, 16.023], [2.974, 4.192, 17.096], [1.903, 9.398, 14.247], [9.97, 5.332, 19.47], [2.944, 6.733, 14.371], [8.245, 6.022, 14.993], [1.446, 2.039, 15.906], [8.168, 9.296, 16.393], [3.416, 1.094, 18.092], [6.966, 7.165, 15.463], [9.358, 2.731, 19.878], [7.727, 0.922, 18.123], [5.283, 10.537, 16.607], [8.758, 8.199, 19.48], [3.522, 2.078, 16.239], [7.382, 10.295, 21.213], [4.297, 10.28, 21.538], [2.134, 10.896, 20.436], [3.294, 9.303, 12.734], [0.155, 1.02, 17.944], [1.174, 4.899, 18.251], [6.517, 7.638, 13.439], [4.293, 9.271, 17.796], [10.477, 3.606, 17.259], [5.952, 7.461, 19.852], [6.804, 1.046, 14.554], [5.315, 8.042, 15.922], [3.786, 2.959, 14.714], [7.244, 1.034, 16.265], [9.208, 1.744, 15.844], [7.624, 2.695, 21.794], [9.797, 8.98, 17.533]]}, "run_times": ["melt and quench of 2 cells with the learned potential PET-MAD, 64 runs (176 atoms): 2,322 to 5,152 s each on 4 vCPUs (AMD EPYC, Intel Xeon).", "r²SCAN relaxation, 127 runs (176 atoms): 468 to 9,899 s each on 16 vCPUs (AMD EPYC, Intel Xeon).", "HSE06 single point, 4 runs (176 atoms): 691 to 1,403 s each on 16 vCPUs (AMD EPYC, Intel Xeon)."]}